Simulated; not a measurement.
{"formula": "MoRh3Pt12", "space_group": "P4/mmm", "property": "orbital make-up of the electronic states", "method": {"name": "r²SCAN, with Löwdin's projections of the states", "program": "our DFT code", "known_error": "In our tests on 61 crystals, our DFT code and VASP agreed within 0.05 eV on a centre and 1 point on a share nine times in ten, but another choice of orbitals often changes a share by 10 to 60% of itself, and typically moves a centre by 0.1 eV, or by 0.3 for an early metal's d and 0.7 for a metal's p."}, "notes": ["Our DFT code projects the states on free atoms' orbitals, made orthogonal by Löwdin's method, and our own script averages over energy, so counts and shares are approximate.", "A shell's centre is the mean energy of the middle 80% of its filled states, over all its element's atoms, and its marks are the means around their 10% and 90% points. Its count includes its share of the bonds, so a formally empty shell has one too.", "Energies are from the Fermi level, and states are counted down to −12 eV, or −17 for Mo 4d. A shell may have gaps between its marks, so its centre is a mean and needn't be a level. Weight in a distant band can pull a mark far out, and the centre too.", "Densities of states are of both spins, and are converged to about 5%, except beside narrow peaks and in dips. Those at the Fermi level are averaged over about 0.1 eV, so beside a steep edge they take in its tail.", "The rest of the states lies in shells that aren't named, such as most elements' outer s, or in no orbital, as between the atoms. Most metals' empty p shells aren't projected on, so their neighbours' counts and shares take in part of that weight.", "These states are calculated without spin–orbit coupling, which would split Pt 5d.", "The remaining notes are on the crystal's structure and ground state.", "The magnetic orders were compared without spin–orbit coupling, which is strong on Rh, and can change which is lowest."], "caution": "The crystal's structure or ground state is in some doubt; see the notes after the results.", "structure": {"cell": {"a": 3.918, "c": 15.645}, "sites": [["Mo", "1a", 0, 0, 0], ["Rh", "1b", 0, 0, 0.5], ["Rh", "2g", 0, 0, 0.2534], ["Pt", "1c", 0.5, 0.5, 0], ["Pt", "1d", 0.5, 0.5, 0.5], ["Pt", "2h", 0.5, 0.5, 0.2496], ["Pt", "4i", 0, 0.5, 0.1229], ["Pt", "4i", 0, 0.5, 0.3757]], "relaxed_in": "r²SCAN", "starting_structure": "a calculated one from the Alexandria database"}, "values": {"filled_shells": {"Mo 4d": {"electrons_per_atom": 5.1, "centre_eV": -3.53, "lower_mark_eV": -6.7, "upper_mark_eV": -0.4}, "Rh 4d": {"electrons_per_atom": 8.2, "centre_eV": -2.49, "lower_mark_eV": -5.7, "upper_mark_eV": -0.4}, "Pt 5d": {"electrons_per_atom": 8.9, "centre_eV": -3.75, "lower_mark_eV": -6.3, "upper_mark_eV": -0.9}}, "states_at_the_fermi_level_per_eV_per_atom": 1.37, "mean_states_per_eV_per_atom_in_ranges_from_the_fermi_level": {"−1.5 to 0 eV": 1.18, "−0.3 to 0 eV": 1.47, "0 to 0.3 eV": 1.25, "0 to 1.5 eV": 0.77}, "shares_at_the_fermi_level_percent": {"Pt 5d": 63, "Rh 4d": 27, "Mo 4d": 6, "the rest": 4}, "states_at_the_fermi_level_per_eV_per_atom_of_its_element": {"Mo 4d": 1.36, "Rh 4d": 1.98, "Pt 5d": 1.15}}, "ground_state": {"method": "r²SCAN", "program": "our DFT code", "energy_above_hull_meV_per_atom": 56, "magnetic_order": "ferrimagnetic", "kind_of_order_is_decided_in_this_method": false}, "notes_on_the_results": {"notes": ["Within 1.5 eV of the Fermi level the density of states, per eV and atom and averaged over about 0.1 eV, is highest (1.49) at −0.15 eV. Within 1.5 eV of the Fermi level it is lowest (0.44) at +1.35 eV.", "The remaining notes are on the crystal's structure and ground state.", "The magnetic order is undecided, since the lowest states are too close to rank with confidence. DFT often gives a metal weak moments that the real one lacks, so this one's may not be real."]}, "run_times": {"this_property": ["Our DFT code, r²SCAN single point with density of states, 2 runs (16 atoms, 1,445-point k-mesh for the density of states, spin-polarised): 2.1 min (243 k-points) and 4.2 min (784 k-points) on 16 vCPUs (Intel Xeon)."]}}